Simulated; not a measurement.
{"kind": "the pinning of a ferroelectric domain wall by a point defect", "material": "HfO₂", "phase": "the polar orthorhombic phase (Pca2₁), with its long axis a, its polar and spacer layers of oxygen stacked along b, and its polar axis c. Its non-polar parent is taken as the cubic fluorite", "condition": "on its own relaxed lattice", "wall": "180° wall on (110), with the tetragonal pattern reversed and the polar layers in register", "domains": "B is A under the operation (a,b,−c) about a cation's site of the cubic fluorite. The tetragonal pattern is the oxygen columns' alternating shift along a.", "route": "As the wall moves, the threefold oxygens pass through the cations' plane, into the next tetrahedron along c.", "defect": "N in place of O, with a charge of −1", "site": "at (0.25, 0.75, 0.25) of the non-polar parent's cell. The oxygen's site has 3 cation neighbours in A and 3 in B", "method": "Plane-wave PAW DFT at 0 K, with no applied field and no zero-point energy, in our DFT code, whose builds are named with the runs below. The main method is r²SCAN+rVV10, on whose forces the structures were relaxed. The periodic cell has 216 sites and two walls, and is 33 Å long. Its vectors are held at the clean cell's, midway through a step. The defect repeats every 8.8 Å along the wall, one to 73 Å², and every energy is for that area. A uniform background balances its charge, with no correction. Its images make a charged sheet, whose field can attract a wall that is more polarisable than a domain. One wall was put at 4 places, 3.6 Å apart. At each, the defect began on its own site, wherever the switching had carried that, and its diffusion wasn't searched. Deep in a domain the defect lies 10.0 Å or more from either wall. Each time DFT relaxed it, the learned potential PET-MAD then relaxed 11 shaken copies, and DFT tried the lowest other forms that it found, and those from the wall's other places, if any. PET-MAD also relaxed up to 12 starts each time with one nearby oxygen moved by about 1 Å. DFT tried up to three low forms from those, and any like forms from the other places, short of a hop, which lowered none of the structures. Switching carries the defect along, and a wall that leaves it behind wasn't calculated. A wall's stated distance leaves out any slide or lean of under a fifth of a step. At its lowest place, the host's moves and any empty site count from a clean cell whose wall lies only about there, which can shift them by 0.1 Å or more. A climbing elastic band joins each place to the next. It began on the clean wall's path, and on another too where PET-MAD found a lower one from other orders of the moving rows. The values in r²SCAN, PBEsol, LDA and HSE06 are single points on the main method's structures, stretched to each one's own lattice, which tend to agree better than separate relaxations would. Our DFT code's energies are on a shifted 2×2×1 k-mesh, at a cutoff of 540 eV (510 in HSE06). Its search for lower electronic states was on for each of those points, which were closed shells, without spin.", "numerical_checks": "For 55 cases in AlN, GaN and ZnO, a cell of 1.5 or 2 times the area, with longer columns, changed 54 bindings by 0.012 eV on average (7% of their mean size, and 0.15 eV at most, though some under 0.04 eV rose by half or more), and one by 0.22 eV, or 46% (GaN's N vacancy with a charge of +3, which took another form in the wider cell). But the barrier through the defect, less the clean wall's, fell in 46 of the 47 that have one, on average by about 100% of its mean size, and in nine enough to change its sign. For three defects in PbTiO₃, at 2.25 times the area, those two changes were 27% and 87%. For six at HfO₂'s Pbca wall, at twice the area, they were 7% and 104%, and for a charged vacancy the second changed sign. At another of HfO₂'s (010) walls three bindings fell by 8 to 38%, most for a charged vacancy that had held the wall partway through a step. So barriers, and such bindings, hold only for the cell that is named. Other walls of fluorites, and the niobates, hadn't been compared so. In 16 cases VASP's bindings on the same structures differed by 4% on average. Three times as many shaken copies changed none of 15 defects in AlN, HfO₂ and PbTiO₃ by over 1 meV, but shakes can miss a lower form altogether. Only fluorites can have had such starts, and the method says if they did. ", "series": ["The 180° wall on (110), with the tetragonal pattern reversed and the polar layers in register, moving so that the threefold oxygens pass through the cations' plane, into the next tetrahedron along c, in HfO₂, on its own relaxed lattice, with a defect at (0.25, 0.75, 0.25) of the non-polar parent's cell, in a supercell of 216 sites, changing the defect", "The 180° wall on (110), with the tetragonal pattern reversed and the polar layers in register, moving so that the threefold oxygens pass through the cations' plane, into the next tetrahedron along c, with N in place of O, with a charge of −1, at (0.25, 0.75, 0.25) of the non-polar parent's cell, in a supercell of 216 sites, changing the crystal"], "lab_check": "No measured wall energy, barrier or binding energy was found for HfO₂ or ZrO₂, so these values are unchecked. Of the first twelve 180° walls calculated in Hf₀.₅Zr₀.₅O₂, the main method's lowest is the one that is locally Pbca, which is the one that has been imaged (PMC8814215). That is a weak test, since earlier calculations agree. A preprint's line scans find more La at two of HfO₂'s walls than in the domains (arXiv:2603.15041), and our mark, set beforehand, was that La paired with a vacancy binds by over 0.05 eV at more than half of the walls. It does so at four of the six that were calculated, one of them by only 0.07 eV, and the other two give no binding, since the vacancy hops. That too is weak, as it tests only a sign, and our rule for telling a hop was settled after those runs.", "doubts": ["Some of these results are doubtful; see the notes after them."], "frame": "The wall lies in the xy plane, with the domain A above it and B below, and a step moves it upwards, so that B grows. From the non-polar parent, A's cations are shifted against its anions towards +x, and B's towards −x, and at a 90° wall both towards +z as well. A row is a line of atoms along x.", "meanings": "The binding energy is how far the lowest of the wall's places lies below the defect deep in the domain that it prefers. It's about zero or negative for a defect that repels the wall. It's counted from the named site, and another may be far lower even in a domain. The highest climb is the largest rise from any place to a later one as the wall passes, where steps beyond those calculated are taken to have the clean barrier.", "binding_energy_eV": {"r²SCAN+rVV10": -0.002, "r²SCAN": -0.003, "PBEsol": -0.002, "LDA": -0.002, "HSE06": -0.004}, "energy_deep_in_B_less_that_deep_in_A_eV": {"r²SCAN+rVV10": -0.001, "r²SCAN": -0.002, "PBEsol": -0.001, "LDA": 0.0, "HSE06": -0.003}, "clean_wall's_barrier_eV": {"r²SCAN+rVV10": 0.264, "r²SCAN": 0.283, "PBEsol": 0.276, "LDA": 0.271, "HSE06": 0.308}, "barrier_of_the_step_through_the_defect_upwards_and_downwards_eV": {"r²SCAN+rVV10": [0.317, 0.236], "r²SCAN": [0.35, 0.243], "PBEsol": [0.321, 0.239], "LDA": [0.304, 0.242], "HSE06": [0.377, 0.259]}, "highest_climb_to_pass_the_defect_upwards_and_downwards_eV": {"r²SCAN+rVV10": [0.34, 0.341], "r²SCAN": [0.37, 0.372], "PBEsol": [0.337, 0.338], "LDA": [0.332, 0.332], "HSE06": [0.388, 0.391]}, "agreement": "Every method puts the defect's binding energy to the wall within 0.02 of zero. Every method puts the barrier of the step through the defect, as the mean of its two directions, less the clean wall's within 0.02 of zero. The methods agree on the sign of the highest climb to pass the defect, in the harder direction, less the clean wall's barrier, and span 32% of the largest value.", "as_the_wall_passes": {"states": ["defect deep in A", "wall 6.3 Å below the defect", "top of band 1", "wall 2.7 Å below the defect", "top of band 2", "wall 0.9 Å above the defect", "top of band 3", "wall 4.5 Å above the defect", "defect deep in B"], "energies_eV": {"r²SCAN+rVV10": [0.0, 0.001, 0.32, 0.023, 0.34, 0.104, 0.256, 0.036, -0.001], "r²SCAN": [0.0, 0.0, 0.342, 0.02, 0.37, 0.127, 0.276, 0.038, -0.002], "PBEsol": [0.0, 0.001, 0.333, 0.017, 0.337, 0.098, 0.262, 0.035, -0.001], "LDA": [0.0, 0.002, 0.332, 0.02, 0.324, 0.082, 0.252, 0.034, 0.0], "HSE06": [0.0, 0.0, 0.372, 0.011, 0.388, 0.129, 0.291, 0.035, -0.003]}}, "in_r²SCAN+rVV10": {"clean_wall_energy_mJ_per_m2": 171, "single_domain": {"lattice_Å": {"a": 5.231, "b": 5.018, "c": 5.043}, "change_of_polarisation_as_the_wall_passes_by_Berry_phases_µC_per_cm2": 136.1}, "deep_in_A": {"N in place of O": {"distances_to_the_nearest_counter_ions_Å": [2.0, 2.06, 2.07, 3.22], "Bader_charge": -1.71}, "furthest_move_of_a_host_atom": "O, by 0.08 Å"}, "deep_in_B": {"N in place of O": {"distances_to_the_nearest_counter_ions_Å": [2.0, 2.06, 2.07, 3.22], "Bader_charge": -1.71}, "furthest_move_of_a_host_atom": "Hf, by 0.07 Å"}, "at_the_lowest_of_the_wall's_places": {"N in place of O": {"distances_to_the_nearest_counter_ions_Å": [2.0, 2.05, 2.07, 3.24], "Bader_charge": -1.7}, "furthest_move_of_a_host_atom": "O, by 0.08 Å"}}, "from_the_last_filled_level_to_the_first_empty_one_on_the_k-mesh_deep_in_A_deep_in_B_and_at_the_lowest_place_eV": {"about": "The charged sheet bends the bands across this cell, which can narrow these by 1 eV or more, and in a squat cell its images can widen them. So they're neither the crystal's gap nor a lone defect's level.", "r²SCAN+rVV10": [3.61, 3.64, 3.59], "HSE06": [4.5, 4.53, 4.47], "with_the_walls_and_no_defect": {"r²SCAN+rVV10": 4.99, "HSE06": 6.12}}, "structure_in_r²SCAN+rVV10": {"about": "The atoms within 3.9 Å of the defect at the lowest of the wall's places, in Å from it.", "atoms": ["N 0.000 0.000 0.000", "Hf -0.674 1.778 -0.616", "Hf -0.668 -1.879 -0.485", "Hf 1.784 -0.274 1.008", "O 0.586 -2.160 1.272", "O -0.002 -1.375 -2.384", "O -0.008 2.459 1.307", "O 0.599 0.072 2.758", "O 0.580 1.370 -2.423", "O 2.572 -0.878 -0.885", "O -2.571 -0.923 -0.872", "O -2.547 1.524 0.409", "O 2.553 1.523 0.457", "O -1.944 -2.017 1.330", "Hf 1.817 -0.313 -2.664", "O -1.950 1.463 -2.300", "Hf -3.186 -0.285 1.052", "O -1.928 0.174 2.838", "Hf -0.664 -1.645 2.972", "Hf -0.673 1.856 3.107", "O 0.580 3.539 -0.885", "O 0.578 -3.704 -0.883"]}, "notes_on_the_results": {"doubts": ["The clean barrier in this cell is 20% above that of the same wall in its narrowest cell, for equal areas."]}, "run_times": ["r²SCAN+rVV10 relaxation of the unit cell in our DFT code, with starts or steps proposed by the learned potential PET-MAD, and its Berry phases (12 atoms): 73 s on 8 vCPUs (AMD EPYC).", "r²SCAN+rVV10 relaxations and elastic bands of a clean wall in our DFT code, with starts or steps proposed by the learned potential PET-MAD (108 atoms): 3,180 s on 8 vCPUs (AMD EPYC).", "r²SCAN+rVV10 single points in our DFT code, with a search for lower electronic states, 3 runs (108 to 216 atoms): 333 to 5,214 s each on 16 vCPUs (AMD EPYC, Intel Xeon).", "r²SCAN+rVV10 relaxations and elastic bands of the clean wall in the defect's cell, in our DFT code, with starts or steps proposed by the learned potential PET-MAD (216 atoms): 3,524 s on 32 vCPUs (AMD EPYC).", "r²SCAN+rVV10 relaxations of the defect with the wall at one place, in our DFT code, with starts or steps proposed by the learned potential PET-MAD, 6 runs (216 atoms): 326 to 1,074 s each on 16 vCPUs (AMD EPYC, AMD EPYC 9755, Intel Xeon).", "r²SCAN+rVV10 relaxations in our DFT code, where the defect's forms at the wall's places differed, from each other's: 11 s on 16 vCPUs (Intel Xeon).", "a search by the learned potential PET-MAD for forms of the defect with one anion moved far, and r²SCAN+rVV10 relaxations in our DFT code of any low ones, 6 runs (216 atoms): 119 to 1,079 s each on 16 vCPUs (AMD EPYC, Intel Xeon).", "r²SCAN+rVV10 elastic bands of one step of the wall, in our DFT code, with starts or steps proposed by the learned potential PET-MAD, 3 runs (216 atoms): 6,806 to 14,415 s each on 16 vCPUs (Intel Xeon).", "r²SCAN relaxation of the unit cell in our DFT code, with starts or steps proposed by the learned potential PET-MAD, and its Berry phases (12 atoms): 61 s on 8 vCPUs (AMD EPYC).", "r²SCAN single points in our DFT code, with a search for lower electronic states, 2 runs (216 atoms): 2,566 to 3,677 s each on 16 vCPUs (AMD EPYC, Intel Xeon).", "PBEsol relaxation of the unit cell in our DFT code, with starts or steps proposed by the learned potential PET-MAD, and its Berry phases (12 atoms): 63 s on 8 vCPUs (AMD EPYC).", "PBEsol single points in our DFT code, with a search for lower electronic states, 2 runs (216 atoms): 855 to 915 s each on 16 vCPUs (AMD EPYC, Intel Xeon).", "LDA relaxation of the unit cell in our DFT code, with starts or steps proposed by the learned potential PET-MAD, and its Berry phases (12 atoms): 55 s on 8 vCPUs (AMD EPYC).", "LDA single points in our DFT code, with a search for lower electronic states, 2 runs (216 atoms): 554 to 882 s each on 16 vCPUs (Intel Xeon).", "HSE06 relaxation of the unit cell in our DFT code, with starts or steps proposed by the learned potential PET-MAD (12 atoms): 63 s on 8 vCPUs (AMD EPYC).", "HSE06 single points in our DFT code, with a search for lower electronic states (216 atoms): 174 s on one H100.", "HSE06 single points in our DFT code, with a search for lower electronic states (216 atoms): 9,904 s on 32 vCPUs (AMD EPYC)."]}